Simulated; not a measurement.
{"film": "amorphous In–Ga–Zn oxide (In:Ga:Zn = 2:3:1)", "defect": "one added H", "method": "Plane-wave PAW DFT in VASP 6.6.1, with the potentials In_d, Ga_d_GW, Zn, O and H, at 450 eV, in a periodic amorphous cell of about 72 metal atoms, made self-consistent at the one k-point (¼, ¼, ¼). Each run begins with a rough one in PBEsol, which in a charged cell gives a BRMIX warning, as it starts from neutral atoms. Every run is a single point at a structure that r²SCAN relaxed in our DFT code, in a cell that a learned potential had quenched. A defect's structure is a minimum from a search about one site. It needn't be the lowest there, nor its charge the stable one. The cell has one defect for about 100 O, and a uniform background cancels any charge. Its O are matched to the perfect film's by the least movement, which also names any vacant site, and a distance from the defect is from the nearest of that site and its H. r²SCAN and LAK are meta-GGAs, and HSE06 is a screened hybrid. A quadrupole coupling, as NMR sees it, is C_Q = eQV_zz/h, where V_zz is the largest principal value in size of the electric field gradient at the nucleus, with the atoms at rest and no spin. η is that tensor's asymmetry, from 0 to 1, and near 1 the sign of C_Q means little. Q is 2.85783 for ²H, −25.58 for ¹⁷O, 772 for ¹¹⁵In, 107 for ⁷¹Ga and 122 for ⁶⁷Zn, in mb (Pyykkö, Mol. Phys. 116, 1328, 2018), the last good to 8%. The cores are frozen, so their polarisation is left out. The atoms described are any H, any hydroxyl's O, the nearest metal to any H on metal and, where electrons are trapped, the nearby metal or pair of metals whose spheres gain most s electrons in r²SCAN. Beside an H, those must also match the metals that hold the electrons in our DFT code. If that leaves no O or no metal, the most changed one is added, which is that within 4 Å whose 1s level the defect moves most, up or down. In, Ga and Zn count as bonded to O within 2.65, 2.35 and 2.5 Å, and to H within 2.45, 2.2 and 2.25, and H to O within 1.3.", "film's_making": "The film is modelled by 8 cubic, periodic and stoichiometric cells of 174 atoms, with no surface and no hydrogen of their own. A learned potential cooled each from a melt, at 10 K/ps from 1,900 to 700 K, at no pressure. r²SCAN relaxed the cells to zero pressure, though a cube keeps a shear stress of about 1 GPa, and aged them: it put a vacancy (neutral, and +2) or a proton at each O, or a hydride beside each metal atom, relaxed, undid that and relaxed again, and kept any form that was over 0.04 eV lower with no O–O or metal–metal bond. A wider search can still find lower ones. A sputtered or ALD film isn't made so, and its structure may differ.", "known_errors": "Against PySCF's r²SCAN with all electrons in 11 small molecules, the gradients at In, Ga and Zn were on average 10 to 12% too small with the usual potentials, and 2 to 4% with semicore ones, which free the next s and p shells. With either they were about 4% too small at O, and 3% too large at H. In four cells of amorphous InGaZnO₄, semicore potentials raised In's by 10%, Ga's by 9% and Zn's by 4%. No value here is corrected for that. In five defects' cells with the usual potentials, a cutoff of 600 eV or four k-points moved an element's in r²SCAN by under 1% on average. No larger cell was tried, and no second code has repeated a film.", "lab_check": "Against seven measured couplings of Zn, Ga and O in crystalline oxides and hydroxides, r²SCAN's median miss was 20%, which misses our bar of 15%, LAK's 20% and HSE06's 18%. r²SCAN's were 20 to 26% too small at three Ga, 43% at the one Zn, and up to 17% too large at three O. With semicore potentials, which we tried afterwards, its median miss was 18%. We found none at In or H, or in a film.", "series": "Quadrupole couplings: added H atoms in amorphous In–Ga–Zn oxide (In:Ga:Zn = 2:3:1)", "cell": {"name": "cell 1, site 86", "atoms_with_no_defect": "In24 Ga36 Zn12 O102", "side_Å": 13.03, "film's_density_g/cm³": 5.81}, "charge": "−1", "hydrogen_is": "H on metal", "atoms_within_4_Å_of_the_defect_or_described_below,_by_their_numbers_in_this_cell,_xyz_in_Å": "H 174: 0.00 0.00 0.00; Zn 68: -1.19 1.00 0.14; Ga 32: 2.19 1.19 -0.56; O 73: 0.73 2.05 -1.40; O 138: -1.72 0.04 2.03; Ga 58: -0.64 -1.51 2.13; O 81: 2.69 -0.49 0.15; O 83: -1.15 -0.35 -2.50; O 119: 0.90 -0.63 2.77; O 103: 1.84 2.01 1.25; O 148: 0.33 -2.78 1.27; Ga 29: -0.26 -1.97 -2.40; O 152: -3.12 0.22 -0.27; Ga 52: 1.08 1.14 2.73; Zn 70: -0.11 1.18 -2.99; Zn 67: 2.16 -1.81 1.76; O 86: 1.30 -2.56 -1.69; O 160: 2.49 0.01 -2.29; O 72: -2.17 2.64 0.40; Ga 35: 2.88 -1.58 -1.38; O 135: -2.52 -2.32 1.44; Zn 69: -3.03 -0.74 -2.01; O 142: -0.38 2.26 2.97; O 121: -1.48 -3.12 -1.54; Ga 27: -3.47 -0.46 1.47", "about_this_form": ["This form came from a search for H on metal, which usually isn't the lowest at this charge: in r²SCAN a hydroxyl beside a metal–metal bond is often lower."], "nuclei": [{"nucleus": "²H of atom 174", "is": "an H on metal", "neighbours_(and_how_many_O_each_metal_has)": "Zn at 1.56 Å (3 O); nearest O at 2.58 and 2.66 Å", "C_Q_MHz": {"r²SCAN": 0.062, "LAK": 0.064, "HSE06": 0.063}, "η": {"r²SCAN": 0.11, "LAK": 0.12, "HSE06": 0.11}}, {"nucleus": "¹⁷O of atom 83", "is": "the most changed O within 4 Å", "neighbours_(and_how_many_O_each_metal_has)": "Ga at 1.84 Å (4 O), Zn at 1.92 Å (4 O), Zn at 1.98 Å (4 O)", "from_the_defect_Å": 2.78, "in_the_perfect_film": "Ga at 1.88 Å (4 O), Zn at 1.96 Å (4 O), Zn at 2.09 Å (4 O), Zn at 2.11 Å (5 O)", "moved_from_there_Å": 0.71, "in_the_perfect_film_in_r²SCAN": {"C_Q_MHz": -2.12, "η": 0.82}, "C_Q_MHz": {"r²SCAN": 5.1, "LAK": 4.88, "HSE06": 5.17}, "η": {"r²SCAN": 0.14, "LAK": 0.13, "HSE06": 0.15}}, {"nucleus": "⁶⁷Zn of atom 68", "is": "the nearest metal to an H on metal", "neighbours": "O at 1.93, 2.12 and 2.18 Å; H at 1.56 Å; nearest metal Ga at 3.01 Å", "from_the_defect_Å": 1.56, "in_the_perfect_film": "O at 1.95, 2.11, 2.11, 2.13 and 2.28 Å; nearest metal Zn at 3.03 Å", "moved_from_there_Å": 0.34, "in_the_perfect_film_in_r²SCAN": {"C_Q_MHz": 17.8, "η": 0.91}, "C_Q_MHz": {"r²SCAN": -41.4, "LAK": -41.7, "HSE06": -43.4}, "η": {"r²SCAN": 0.42, "LAK": 0.43, "HSE06": 0.4}}], "other_atoms_within_4_Å": {"columns": "the atom (and its neighbours), its distance from the defect in Å, C_Q in MHz in the perfect film in r²SCAN, the same here in r²SCAN, LAK and HSE06, and η here in r²SCAN", "rows": ["Ga 32 (5 O) 2.56 -9.3 -17.4 -17.6 -18.0 0.13", "O 73 (Ga2Zn, was Ga2Zn2) 2.59 3.67 4.92 4.68 5.09 0.69", "O 138 (Ga3Zn) 2.66 2.38 -3.27 -3.14 -3.38 0.82", "Ga 58 (5 O) 2.69 -12.2 -17.4 -17.8 -18.1 0.46", "O 81 (Ga2Zn2) 2.73 -3.05 -3.11 -3.02 -3.21 0.49", "O 119 (Ga2Zn) 2.98 -3.81 -3.93 -3.70 -4.08 0.77", "O 103 (InGa2) 3.00 4.21 4.48 4.20 4.68 0.42", "O 148 (InGaZn) 3.07 -5.07 -4.98 -4.61 -5.26 0.42", "Ga 29 (4 O) 3.12 14.7 -19.8 -19.8 -20.6 0.81", "O 152 (InGaZn2) 3.14 2.82 2.71 2.61 2.79 0.73", "Ga 52 (4 O) 3.15 -18.6 -18.8 -18.8 -19.8 0.19", "Zn 70 (4 O) 3.22 -26.3 -18.0 -18.2 -18.7 0.79", "Zn 67 (6 O) 3.32 22.0 22.7 23.3 23.1 0.48", "O 86 (InGa2) 3.33 4.65 4.67 4.34 4.90 0.65", "O 160 (Ga3) 3.38 4.31 4.25 3.96 4.46 0.60", "O 72 (InGaZn) 3.45 -4.77 -4.65 -4.38 -4.78 0.98", "Ga 35 (4 O) 3.56 -20.7 -19.8 -19.9 -20.5 0.16", "O 135 (InGa3) 3.71 3.34 2.79 2.66 -2.88 0.98", "Zn 69 (4 O) 3.71 25.6 23.3 23.7 23.7 0.64", "O 142 (InGa2Zn) 3.75 3.12 -3.31 -3.14 -3.46 0.95", "O 121 (InGa2) 3.78 5.73 5.66 5.43 5.80 0.47", "Ga 27 (5 O) 3.80 11.0 -20.2 -20.3 -20.9 0.57"]}, "run_times": ["r²SCAN ground state, with core levels and field gradients, in VASP, 2 runs (174 to 175 atoms): 530 to 563 s each on 16 vCPUs (AMD EPYC).", "LAK ground state, with core levels and field gradients, in VASP (175 atoms): 661 s on 16 vCPUs (AMD EPYC).", "HSE06 ground state, with core levels and field gradients, in VASP (175 atoms): 4,083 s on 16 vCPUs (AMD EPYC)."]}